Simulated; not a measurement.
{"fragment": "H", "formula": "H", "covered_by": "P*, 8 in the cell, or 5.1 a nm²", "face": "CoSi(100)", "about": "Part of a network of reactions for the thermal atomic layer deposition of CoSi on itself. The slab was cut from the crystal at rev-vdW-DF2's lattice (a = 4.419 Å), and is 7.5 Å thick, with its lowest 50% of atoms held and Co and Si outermost. In rev-vdW-DF2 it had the lowest surface energy, by only 1 to 3%, of 29 endings of 6 low-index faces that aren't polar, each in its smallest cell, at chemical potentials midway between those of the film's equilibria with its two neighbouring solids. In rev-vdW-DF2's tests of this slab with Cl, CO and an adatom, a finer k-mesh than the energies' moved an energy of adsorption by up to 0.008 eV (0.5%), a wider cell (where the site was the same) by 0.005 eV (0.3%), and more held layers by 0.01 eV (0.7%), where the percentages are of those energies' mean size. The clean slab has no moment in rev-vdW-DF2, but r²SCAN+rVV10 has a magnetic state that is 20 meV an atom lower, which isn't used.", "method": "Plane-wave PAW DFT in our DFT code. rev-vdW-DF2 made the structures and vibrations, from starts that learned potentials proposed, and r²SCAN+rVV10, optB88-vdW and RPBE are single points on those structures. optB88-vdW is close kin to rev-vdW-DF2, so their agreement shows little. RPBE has no dispersion, so it binds large fragments too weakly, to the slab and to each other. A star marks what is adsorbed. Energies are electronic, with no zero-point energy unless they say so. PET-MAD ran with D3 dispersion. The slab is Co64Si64, with its lowest 64 atoms held, in a cell of 1.56 nm² by 22.5 Å, with a dipole correction. Its k-mesh is 2×2 shifted for structures and 2×2 shifted for energies, which are extrapolated from a Gaussian smearing of 0.2 eV. Each energy had a search for lower electronic states. rev-vdW-DF2's also tested for a magnet, and the other methods have spin only where it found one. In a bond or a structure the slab's atoms are marked (s) and the layer's (l), and z is from the slab's highest atom under the layer alone. Atoms count as bonded within 1.22 times the sum of their covalent radii plus 0.1 Å, and hollows of different stacking aren't told apart. Wavenumbers are with the slab held still, so by the reduced mass the stretch of a bond to one of its atoms is too low, by up to about half where that atom is much the lighter. The layer is held still too, so the stretch of a heavy atom's bond to one of its light atoms can be several times too low. The layer serves as the surface. Its atoms stay near their places in the lowest arrangement found in which all touch the slab, and none of the slab's moves by over about 1.8 Å. Each energy is taken against that layer alone. Whatever the equation names is added to the whole layer. Whether such a layer would form, or last at a process's temperature, isn't tested here.", "the_layer_alone_in_rev-vdW-DF2": {"copies_by_their_bonds": {"P to 3 Co and 2 Si": 8}}, "known_errors": ["Against 9 binding energies of H, O and small molecules on Ru, Rh and Ir, derived from measurements, the mean absolute error was 0.33 eV (29% of the mean size) in rev-vdW-DF2, 0.49 (43%) in r²SCAN+rVV10, 0.33 (29%) in optB88-vdW and 0.29 (25%) in RPBE. In rev-vdW-DF2, all of them were too strong. RPBE's error is mostly that of NH₃ and two alkanes, which it binds too weakly or not at all. In rev-vdW-DF2, 7 differences between them of over 0.2 eV (0.61 on average) were 25% off, and 100% had the right sign. So rev-vdW-DF2 missed our pass mark (0.2 eV and 25%, with differences under 50% off and 85% right in sign). Trends between faces are barely tested. No measured case had a halogen, a precursor or a large ligand, or was on Mo or a compound.", "That check is of clean faces. Among spectators only two values were checked, water's binding among O on Ru and CO's barrier to burning among O on Rh (with 0.44 of a layer, against the measured 0.5), and the mean absolute error was 0.18 eV (20% of the mean size) in rev-vdW-DF2, 0.33 (37%) in r²SCAN+rVV10, 0.18 (21%) in optB88-vdW and 0.27 (30%) in RPBE. These are too few for a pass.", "A lower arrangement may exist. A fragment that is no step's reactant has seldom had such a start.", "Of 161 random states and tops on covered faces, a search twice as long from another seed found one lower by over 0.1 eV for 29 (18%), by 1.12 eV at most, and only a higher one for 25. It found one for 1 of the 2 that had none.", "In 14 random cases with no spin in the narrower cells, VASP's r²SCAN+rVV10 gave the saddles' heights over their two ends within 0.008 eV of this program's on average (1.0% of their mean size), and 0.04 eV at worst."], "search": "The learned potential PET-MAD relaxed 32 starts. Another learned potential relaxed the lowest again, with more starts. DFT relaxed 2 of the proposed structures.", "reaction": "0.5 H2(g) → H*", "its_energy_eV": {"covered": {"rev-vdW-DF2": -0.19, "r²SCAN+rVV10": -0.29, "optB88-vdW": -0.15, "RPBE": -0.07, "range": "0.22 eV, 126% of their mean size (0.14 eV without RPBE)", "signs": "agree"}, "clean": {"rev-vdW-DF2": -0.22, "r²SCAN+rVV10": -0.29, "optB88-vdW": -0.19, "RPBE": -0.12}}, "rise_from_the_clean_face_eV": {"rev-vdW-DF2": 0.03, "r²SCAN+rVV10": 0.0, "optB88-vdW": 0.04, "RPBE": 0.05, "range": "0.05 eV, of values near zero (0.04 eV without RPBE)", "signs": "too near zero to tell"}, "in_rev-vdW-DF2": {"bonded": "H to 1 Co and 1 Si", "bonded_on_the_clean_face": "H to 1 Co and 1 Si", "bonds_to_the_slab_Å": {"H1–Co(s)": [1.58], "H1–Si(s)": [1.73]}, "bader_charge_e": -0.4, "work_function_eV": {"the_layer_alone": 5.17, "with_it": 5.13}, "wavenumbers_cm-1": "552 962 1586", "structure_Å": "H1 0.00 0.00 1.20; Si(s) 0.53 -1.08 -0.04; Co(s) -0.48 0.94 0.02"}, "notes": ["Some of the clean face's values are from a cell of another width."], "run_times": ["a search for a fragment's layers with the learned potential PET-MAD (160 atoms): 6,233 s on 16 vCPUs (Intel Xeon).", "anneals by molecular dynamics, and relaxations with a learned potential, and not DFT (136 atoms): 139 s on one shared H100.", "relaxations with a learned potential, and not DFT, 2 runs (136 to 137 atoms): 2 to 6 s each on one shared H100.", "rev-vdW-DF2 relaxation of a slab in our DFT code, 6 runs (136 to 137 atoms): 86 to 381 s each on 16 vCPUs (AMD EPYC, Intel Xeon).", "rev-vdW-DF2 single point on a slab in our DFT code, with a search for lower electronic states, 3 runs (136 to 137 atoms): 57 to 488 s each on 16 vCPUs (AMD EPYC).", "a search for a fragment's poses with the learned potential PET-MAD (137 atoms): 204 s on 16 vCPUs (AMD EPYC).", "r²SCAN+rVV10 single point on a slab in our DFT code, with a search for lower electronic states, 2 runs (136 to 137 atoms): 210 to 694 s each on 16 vCPUs (AMD EPYC, Intel Xeon).", "optB88-vdW single point on a slab in our DFT code, with a search for lower electronic states, 2 runs (136 to 137 atoms): 53 to 283 s each on 16 vCPUs (Intel Xeon).", "RPBE single point on a slab in our DFT code, with a search for lower electronic states, 2 runs (136 to 137 atoms): 48 to 119 s each on 16 vCPUs (Intel Xeon).", "rev-vdW-DF2 force constants of an adsorbate by finite differences in our DFT code (137 atoms): 385 s on 16 vCPUs (Intel Xeon)."]}